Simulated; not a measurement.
{"formula": "Y3MgAg", "space_group": "Cmcm", "property": "magnetic moments under pressure", "method": {"name": "r²SCAN, from cells of slightly less and more volume with the shape and atoms relaxed, at 0 K", "program": "dft", "known_error": "In our tests of r²SCAN on three strongly magnetic metals, the net moment's fall with pressure was within 12% of the measured one in two of them, but three times too small in YFe₂, and in 29 crystals whose d ln m/d ln V was 1 or more, another meta-GGA found no magnetic order in half, and typically differed by a factor of two in the rest."}, "notes": ["The remaining notes are on the crystal's structure and ground state.", "r²SCAN can give a metal moments that are too large, or that the real one lacks, and can choose the wrong order."], "caution": "The crystal's structure or ground state is in some doubt; see the notes after the results.", "values": {"log_moment_slope_with_log_volume": 0.13, "hydrostatic_bulk_modulus_GPa": 50.0}, "structure": {"cell": {"a": 5.219, "b": 20.123, "c": 5.203}, "sites": [["Y", "4c", 0, 0.0601, 0.25], ["Y", "4c", 0, 0.2494, 0.25], ["Y", "4c", 0, 0.4365, 0.25], ["Mg", "4c", 0, 0.8453, 0.25], ["Ag", "4c", 0, 0.6601, 0.25]], "relaxed_in": "r²SCAN", "starting_structure": "a calculated one from the Alexandria database"}, "ground_state": {"method": "r²SCAN", "program": "dft", "energy_above_hull_meV_per_atom": 59, "magnetic_order": "ferromagnetic", "kind_of_order_is_decided_in_this_method": false}, "notes_on_the_results": {"notes": ["With 2% less and more volume (steps of 0.02 in ln V), and the shape and atoms relaxed, in the same magnetic order, the pressure changes by +1.04 and −0.97 GPa, which is a bulk modulus of 50.0 GPa. Each 1% of volume changes a by 0.35%, b by 0.33% and c by 0.32%.", "The integral of the spin density's size, which is 0.30 μB per atom, changes by −0.28% when squeezed and by +0.23% when stretched, so d ln m/d ln V is 0.13. The net moment changes by −0.004 and +0.002 μB per formula unit.", "The remaining notes are on the crystal's structure and ground state.", "The magnetic order is undecided, since the lowest states are too close to rank with confidence."]}, "run_times": {"this_property": ["r²SCAN relaxation in a fixed cell, 6 runs (10 atoms, 336 k-points, spin-polarised): from 22 s (2 steps) to 69 s (3 steps) on 16 vCPUs, summing to 4.6 min."]}}